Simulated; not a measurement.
{"formula": "Be2SnSiAs4", "space_group": "I-4", "property": "point defect", "of": {"defect": "C on As's site"}, "method": {"name": "r²SCAN supercell at one k-point, searched from several starting structures in PBEsol, corrected for its size, and set against HSE06's band edges", "program": "VASP 6.6.1, with our DFT code for the band edges and the permittivity, and pydefect 0.10.1 for the correction", "known_error": "Twenty-four acceptors' levels were 0.26 eV from measured ones on average, and mostly too deep; formation energies were 0.5 eV off for Schottky and Frenkel pairs, nearly all in halides, and a like calculation of neutral oxygen vacancies was 0.8 eV off."}, "notes": ["Charges from +1 to −1 were calculated, in a supercell of 48 atoms whose images lie 10.2 Å apart. There, at one mean-value k-point, away from Γ, VASP relaxed eight defect structures with PBEsol, and then, with r²SCAN, the best at each charge that the defect held. A relaxation stops, often at its first step in the second functional, once it is predicted to gain under 4 meV more in the first or 8 meV in the second, and that gain is counted. One that runs out of steps may have up to 50 meV left. The size correction (after Kumagai and Oba) uses a static permittivity of 12.0 to 12.1 by axis.", "Only the nearest neighbours are listed, so longer bonds may be left out.", "The remaining notes are on the crystal's structure and ground state.", "With spin–orbit coupling a gap in r²SCAN is usually too narrow, so it needn't be nearer the real one than the gap without."], "caution": "Some of these results are doubtful; see the notes after them.", "structure": {"cell": {"a": 5.475, "c": 10.974}, "sites": [["Be", "2a", 0, 0, 0], ["Be", "2c", 0, 0.5, 0.25], ["Sn", "2b", 0, 0, 0.5], ["Si", "2d", 0, 0.5, 0.75], ["As", "8g", 0.2164, 0.23, 0.1322]], "relaxed_in": "r²SCAN", "starting_structure": "a calculated one from the Open Quantum Materials Database"}, "values": {"host_band_gap_eV": 1.31, "stable_charges": [0, -1], "transition_levels": [{"charges": "0/-1", "above_valence_band_eV": 0.03, "below_conduction_band_eV": 1.28, "kind": "shallow acceptor"}], "formation_energy_with_fermi_level_at_valence_band_top_eV": {"0": 2.71, "-1": 2.74}, "formation_energy_with_fermi_level_in_mid_gap_eV": 2.08, "growth_for_these_energies": {"favours_the_defect": "most", "chemical_potentials_from_elements_at_0_K_eV": {"C": -0.13, "As": -0.17}, "in_equilibrium_with": ["the phases into which the crystal would decompose, in its place", "solid BeSiAs₂ from the Materials Project", "solid BeAs₂ (structure by analogy)", "solid Be₂C from the Materials Project", "solid SiC from the Materials Project"]}}, "ground_state": {"method": "r²SCAN", "program": "our DFT code", "energy_above_hull_meV_per_atom": 14, "magnetic_order": "none"}, "notes_on_the_results": {"notes": ["Aligned by the mean electrostatic potential, HSE06's valence-band top lies 0.21 eV below r²SCAN's, and its conduction-band bottom 0.15 eV above r²SCAN's, whose gap is 0.95 eV with the supercell's settings. These values leave out spin–orbit coupling, which narrows the ground state's gap by 0.10 eV. Unless it is said below, a deep level stays put while those edges move, so its depth changes by that edge's shift.", "The level (0/−1) is shallow: no deeper state of its hole was found by a search that began in PBEsol, and a hydrogen-like model with a calculated band mass of 0.33 free-electron masses binds it by roughly 0.031 eV.", "At a charge of −1, it has 2 Be at 1.85 Å, 1 Si at 1.88 Å and 1 Sn at 2.21 Å, where As had 2 Be at 2.26 to 2.29 Å, 1 Si at 2.38 Å and 1 Sn at 2.59 Å.", "These energies put the crystal 14 meV per atom above its competing phases of other formulas, which is within the functional's error, so it is taken as level with them, which narrows the chemical potentials' range or fixes them.", "With the Fermi level at the valence-band top, the formation energy is 3.45 eV at a charge of +1. By these runs that charge is never stable, and in a larger cell the defect may not keep it.", "The remaining notes are on the crystal's structure and ground state.", "At its size, the gap in r²SCAN is typically 20 to 40% too narrow, by our tests, and can be under half the real one."]}, "run_times": {"this_property": ["Our DFT code, r²SCAN single point (8 atoms, 75 k-points): 7 s on 4 vCPUs (AMD EPYC).", "Our DFT code, HSE06 single point with band energies (8 atoms, 5×5×5 k-mesh, bands at 4 k-points): 92 s on 16 vCPUs (AMD EPYC).", "Our DFT code, r²SCAN single point with band energies (8 atoms, 128 k-points, bands at 4 k-points): 9 s on 4 vCPUs (AMD EPYC).", "Our DFT code, r²SCAN DFPT Γ-point phonons, permittivity and Born charges with their ground state (8 atoms, 128 k-points, 432-point k-mesh for the density and further k-points of its own for the field's response): 82 s on 16 vCPUs (AMD EPYC).", "pydefect, finite-size charge corrections, 8 runs: 2 s each on 4 vCPUs (Intel Xeon), summing to 16 s.", "Its runs, timed or not, include those on the perfect crystal, and any on an element, but not those behind its hull of competing phases."]}}